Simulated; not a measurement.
{"formula": "Rb4AuOBr", "space_group": "I4mm", "property": "orbital make-up of the electronic states", "method": {"name": "r²SCAN+rVV10, with Löwdin's projections of the states", "program": "our DFT code", "known_error": "In our tests on 61 crystals, our DFT code and VASP agreed within 0.05 eV on a centre and 1 point on a share nine times in ten, but another choice of orbitals often changes a share by 10 to 60% of itself, and typically moves a centre by 0.1 eV, or by 0.3 for an early metal's d and 0.7 for a metal's p."}, "notes": ["Our DFT code projects the states on free atoms' orbitals, made orthogonal by Löwdin's method, and our own script averages over energy, so counts and shares are approximate.", "A shell's centre is the mean energy of the middle 80% of its filled states, over all its element's atoms, and its marks are the means around their 10% and 90% points. Its count includes its share of the bonds, so a formally empty shell has one too.", "What a shell has below the lowest energy that is counted, as in the 2s bands of N, O and F, is left out, so its count can be short.", "Energies are from the valence-band top, and states are counted down to −12 eV, or −17 for Rb 4p. A shell may have gaps between its marks, so its centre is a mean and needn't be a level. Weight in a distant band can pull a mark far out, and the centre too.", "The shares of the highest filled and the lowest empty state are means over any states that are degenerate with them. Those within 0.3 eV can differ, since a flatter band nearby can outweigh that state.", "These states are calculated without spin–orbit coupling, which would split Au 5d, Br 4p and Rb 4p."], "caution": "Some of these results are doubtful; see the notes after them.", "structure": {"cell": {"a": 5.392, "c": 17.101}, "sites": [["Rb", "2a", 0, 0, 0], ["Rb", "2a", 0, 0, 0.3122], ["Rb", "4b", 0, 0.5, 0.1545], ["Au", "2a", 0, 0, 0.7972], ["O", "2a", 0, 0, 0.1554], ["Br", "2a", 0, 0, 0.5149]], "relaxed_in": "r²SCAN+rVV10", "starting_structure": "a calculated one from the Alexandria database"}, "values": {"filled_shells": {"Rb 4p": {"electrons_per_atom": 6.0, "centre_eV": -11.82, "lower_mark_eV": -12.4, "upper_mark_eV": -11.0}, "Au 5d": {"electrons_per_atom": 10.0, "centre_eV": -3.62, "lower_mark_eV": -3.7, "upper_mark_eV": -3.6}, "O 2p": {"electrons_per_atom": 5.4, "centre_eV": -0.62, "lower_mark_eV": -1.0, "upper_mark_eV": -0.1}, "Br 4p": {"electrons_per_atom": 5.7, "centre_eV": -4.07, "lower_mark_eV": -4.2, "upper_mark_eV": -3.9}}, "shares_within_0.3_eV_of_the_valence_band_top_percent": {"O 2p": 92, "the rest": 8}, "shares_within_0.3_eV_of_the_conduction_band_bottom_percent": {"O 2p": 3, "Br 4p": 1, "the rest": 96}, "shares_of_the_highest_filled_state_percent": {"O 2p": 93, "the rest": 7}, "shares_of_the_lowest_empty_state_percent": {"O 2p": 3, "Br 4p": 1, "the rest": 96}}, "ground_state": {"method": "r²SCAN+rVV10", "program": "our DFT code", "energy_above_hull_meV_per_atom": 34, "magnetic_order": "none"}, "notes_on_the_results": {"notes": ["The highest energy at which Rb 4p holds most of the states is −10.74 eV, and the next band begins 6.45 eV above that.", "The rest of the states lies in shells that aren't named, such as most elements' outer s, or in no orbital, as between the atoms. At the conduction-band bottom it is so large that the named shells are a poor description. Most metals' empty p shells aren't projected on, so their neighbours' counts and shares take in part of that weight.", "The remaining notes are on the crystal's structure and ground state.", "In our tests on compounds of Rh, Ir, Pd, Pt or Au with oxygen or a halogen, so narrow a gap in r²SCAN+rVV10 was typically 45 to 65% narrower than HSE06's, which may itself be too wide."]}, "run_times": {"this_property": ["Our DFT code, r²SCAN+rVV10 single point with density of states (7 atoms, 6×6×6 k-mesh, 11×11×11 k-mesh for the density of states): 34 s on 16 vCPUs (Intel Xeon)."]}}